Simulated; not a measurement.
{"formula": "CsUO3Br", "space_group": "P2_1/m", "property": "effective masses", "method": {"name": "r²SCAN+rVV10 without spin–orbit coupling or phonons, as the bare bands' conductivity masses, averaged over each edge's carriers at 300 K", "program": "The DFT code and BoltzTraP2 26.3.1"}, "notes": ["A carrier's mass is the harmonic mean over directions.", "The distance to the next band is the least at one k-point, among the states within 0.1 eV of the edge.", "A density-of-states mass gives the effective density of states at 300 K, and can lie under the conductivity mass where a band isn't parabolic.", "Values are capped at 50 mₑ. A heavier mass is only rough, and the interpolation's noise can make it far too light.", "In reality an actinide's 5f bands are much changed by spin–orbit coupling and by correlation, which are left out, so the figures for any edge that is made of them are only a rough guide.", "Coordinates of k are in the reciprocal axes of the conventional cell.", "The remaining notes are on the crystal's structure and ground state.", "Where empty 5f levels set the gap, that in r²SCAN+rVV10 can be far narrower than a hybrid functional's, and we haven't tested it against measurement.", "With spin–orbit coupling a gap in r²SCAN+rVV10 is usually too narrow, so it needn't be nearer the real one than the gap without."], "caution": "Some of these results are doubtful; see the notes after them.", "values": {"electron_mass_mₑ": 21, "electron_masses_by_direction_mₑ": {"along b": 7.2, "at 2° from [101]": "over 50", "at 7° from [10−1]": "over 50"}, "electron_density_of_states_mass_mₑ": 19, "effective_density_of_conduction_states_at_300_K_per_cm3": 2e+21, "conduction_bottom_at": "zone-boundary point k = (0.5, 0, −0.5)", "distance_to_the_next_conduction_band_eV": 0.0, "hole_mass_mₑ": 6.7, "hole_masses_by_direction_mₑ": {"along b": 2.7, "at 9° from [10−1]": 21, "along [101]": 33}, "hole_density_of_states_mass_mₑ": 7.5, "effective_density_of_valence_states_at_300_K_per_cm3": 5.2e+20, "valence_top_at": "zone-boundary point k = (0, 0, 0.5)", "distance_to_the_next_valence_band_eV": 0.18}, "structure": {"cell": {"a": 7.74, "b": 4.164, "c": 9.019, "beta": 104.52}, "sites": [["Cs", "2e", 0.1364, 0.25, 0.2365], ["U", "2e", 0.3897, 0.25, 0.8343], ["O", "2e", 0.1766, 0.25, 0.8875], ["O", "2e", 0.5502, 0.25, 0.0815], ["O", "2e", 0.5917, 0.25, 0.7677], ["Br", "2e", 0.7671, 0.25, 0.4187]], "relaxed_in": "r²SCAN+rVV10", "starting_structure": "a calculated one, made by putting other elements into a structure from the Materials Project or the Crystallography Open Database and relaxing it with the learned potential PET-OMat"}, "ground_state": {"method": "r²SCAN+rVV10", "program": "dft", "energy_above_hull_meV_per_atom": 0, "magnetic_order": "none"}, "notes_on_the_results": {"notes": ["The conduction band comes within 0.02 eV of its bottom at the zone-boundary point k = (0, 0, 0.5) too.", "Electrons, whose edge lies at the zone-boundary point k = (0.5, 0, −0.5): 7.20 mₑ along b, 1200 at 2° from [101] and 7100 at 7° from [10−1], with a harmonic mean of 21.5. Their band comes within 0.02 eV of that edge at the zone-boundary point k = (0, 0, 0.5), where the gap counts as direct. Their density-of-states mass, with all bands and valleys, is 18.8 mₑ. At the edge's own wavevector, the next band lies 0.07 eV higher. Among the states within 0.1 eV of the edge, that vertical distance falls to zero.", "HSE06 puts the valence top at zone-boundary point k = (0.5, 0, −0.5), so the holes' masses may differ from these.", "With spin–orbit coupling the valence top is at Γ, so the holes' masses may differ from these."], "on_the_method": {"known_error": "We have no test on bands as narrow as its electrons' and holes', whose masses depend strongly on the functional, and whose real carriers often hop as small polarons."}}, "run_times": {"this_property": ["r²SCAN+rVV10 single point with band energies, 5 runs (12 atoms, 36 k-points): from 8 s (bands at 63 k-points) to 16 s (bands at 320 k-points) on 16 vCPUs, summing to 54 s.", "BoltzTraP2, band interpolation and Boltzmann transport (12 atoms, 9 bands, 266 irreducible k-points): 6 s on 4 vCPUs (AMD EPYC).", "Together these used 15 vCPU-minutes."]}}